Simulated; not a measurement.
{"formula": "Ba2Sr2Bi2S", "space_group": "I4/mmm", "property": "relaxed structure and formation energy", "method": {"name": "r²SCAN+rVV10", "program": "our DFT code", "known_error": "On compounds with a large volume per atom in our tests, it missed measured formation enthalpies by 0.06 eV per atom and volumes by 1.7% on average. Its competing phases and elements may have used one too. Put on one zero, their energies agreed within 0.13 meV per atom in nine of ten, but about one magnetic run in fifty ended in another state."}, "notes": ["A learned potential took the relaxation's first steps, and DFT finished it. No distortion of lower symmetry was looked for, except any that an order of spins or orbitals brings, so the crystal may be unstable against one.", "The values with spin–orbit coupling rest on a further run, with no atom moved. All the others leave it out. In our tests on six compounds, our DFT code and VASP differed by 0.01 eV per atom on average in the coupling's effect on the formation energy.", "The hull is built from a list of measured and predicted phases of these elements, in the same method. Most of those were relaxed by a learned potential and then loosely by DFT, which in a few left the potential's cell as it was.", "Without spin–orbit coupling, which lowers free atoms of Tl, Pb, Bi and Po, the cohesive energy is too high.", "Our list of phases has no other structure of this formula, so none was compared.", "Its two gaps alone don't show whether spin–orbit coupling has inverted the bands.", "Without spin–orbit coupling, the gap in r²SCAN+rVV10 of a compound of Pb, Bi or Po can be far wider than the real one, as it is in PbTe and Bi₂Te₃.", "With spin–orbit coupling a gap in r²SCAN+rVV10 is usually too narrow, unless the bands are inverted, so it needn't be nearer the real one than the gap without."], "values": {"formation_energy_eV_per_atom": -1.521, "energy_above_hull_meV_per_atom": 17, "cohesive_energy_eV_per_atom": 3.88, "band_gap_eV": 0.85, "gap_is_direct": false, "least_direct_gap_eV": 0.96, "density_g_per_cm3": 5.37, "volume_Å3_per_atom": 39.74, "magnetic_order": "none", "formation_energy_with_spin_orbit_eV_per_atom": -1.504, "band_gap_with_spin_orbit_eV": 0.44, "least_direct_gap_with_spin_orbit_eV": 0.47, "dimensions_of_bonding": 3, "is_polar": false, "nearest_neighbours_Å": {"Sr–S": 2.76, "Ba–S": 3.2, "Ba–Bi": 3.56}, "neighbours": {"Ba": "1 S at 3.20 Å and 5 Bi (1 at 3.56 and 4 at 3.98 Å)", "Sr": "2 S at 2.76 Å (180° apart) and 4 Bi at 3.65 Å", "Bi": "5 Ba (1 at 3.56 and 4 at 3.98 Å) and 4 Sr at 3.65 Å", "S": "4 Sr at 2.76 Å and 2 Ba at 3.20 Å [SSr₄Ba₂ octahedron]"}, "shortest_distances_of_other_pairs_Å": {"Sr–Sr": 3.9}, "lowest_mixture_of_other_formulas": [{"formula": "Ba3Bi2", "space_group": "I-42d", "share_of_atoms": 0.476, "formation_energy_eV_per_atom": -1.177, "structure_is_by_analogy": true}, {"formula": "SrS", "space_group": "Fm-3m", "share_of_atoms": 0.286, "formation_energy_eV_per_atom": -2.489, "structure_is_from": "the Materials Project"}, {"formula": "Sr3Bi2", "space_group": "R-3", "share_of_atoms": 0.238, "formation_energy_eV_per_atom": -1.116, "structure_is_by_analogy": true}], "energy_above_that_mixture_meV_per_atom": 17}, "structure": {"cell": {"a": 5.515, "c": 18.292}, "sites": [["Ba", "4e", 0, 0, 0.1749], ["Sr", "4c", 0, 0.5, 0], ["Bi", "4e", 0, 0, 0.3694], ["S", "2a", 0, 0, 0]], "relaxed_in": "r²SCAN+rVV10", "before_relaxation": {"source": "a calculated one from the Alexandria database", "space_group": "I4/mmm", "cell": {"a": 5.572, "c": 18.516}, "sites": [["Ba", "4e", 0, 0, 0.1748], ["Sr", "4c", 0, 0.5, 0], ["Bi", "4e", 0, 0, 0.3692], ["S", "2a", 0, 0, 0]]}}, "notes_on_the_results": {"notes": ["The formation energy is relative to bcc Ba, fcc Sr (ferromagnetic in r²SCAN+rVV10, unlike the real metal; the moments lower it by about 8 meV per atom), rhombohedral Bi and orthorhombic S₈.", "No moments survive from a start with parallel spins.", "The band gap is indirect, from a point near k = (0.06, 0.05, 0) to the zone-boundary point k = (0, 0, 1). The least direct gap lies at the zone-boundary point k = (0, 0, 1). Here k is in the reciprocal axes of the conventional cell."]}, "run_times": {"relaxation_and_ground_state": ["The learned potential PET-MAD, first guess at the structure, which DFT may not use (7 atoms): 14 s on 4 vCPUs (AMD EPYC).", "Our DFT code, r²SCAN+rVV10 single point, 2 runs (7 atoms): 10 s (75 k-points) and 14 s (32 k-points, spin-polarised) on 4 vCPUs (AMD EPYC).", "Our DFT code, r²SCAN+rVV10 relaxation (7 atoms, 64 k-points, 6 steps): 14 s on 4 vCPUs (AMD EPYC).", "Our DFT code, r²SCAN+rVV10 relaxation (7 atoms, 147 k-points, 2 steps): 6 s on 16 vCPUs (AMD EPYC).", "Our DFT code, r²SCAN+rVV10 single point with band energies, 4 runs (7 atoms, 100 k-points): from 10 s (bands at 6 k-points) to 26 s (bands at 59 k-points) on 4 vCPUs (AMD EPYC), summing to 59 s.", "Our DFT code, r²SCAN+rVV10+SOC single point with band energies, 2 runs (7 atoms, 75 k-points): 10 s (bands at 10 k-points) and 13 s (with a search for the band edges over many further k-points) on 16 vCPUs (AMD EPYC).", "Together these used 15 vCPU-minutes."]}}